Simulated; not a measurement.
{"formula": "Zr2AuSb3", "space_group": "P-4m2", "property": "Mössbauer parameters", "of": {"nucleus": "197Au"}, "method": {"name": "r²SCAN", "program": "dft", "known_error": "Those of linear gold(I) were 11 to 38% too small, and those of square-planar gold(III) up to 1.9 mm/s off, most of all where the measured one is near zero."}, "notes": ["Spin–orbit coupling is left out, which can move the gradients at and beside Au and Sb. In our tests it moved some heavy elements' by next to nothing, and Bi's in Bi₂Se₃ by over half.", "The line was fitted to shifts from −1.47 to +2.45 mm/s, so one outside that range may be further off."], "values": {"sites": {"Au": {"isomer_shift_mm_per_s": null, "quadrupole_splitting_mm_per_s": 2.18, "Vzz_1e21_V_per_m2": 20.5, "asymmetry": 0, "Vzz_axis": "along c"}}}, "structure": {"cell": {"a": 4.005, "c": 8.648}, "sites": [["Zr", "2g", 0, 0.5, 0.2679], ["Au", "1a", 0, 0, 0], ["Sb", "1b", 0.5, 0.5, 0], ["Sb", "2g", 0, 0.5, 0.6236]], "relaxed_in": "r²SCAN", "starting_structure": "a calculated one, made by putting other elements into a structure from the Materials Project or the Crystallography Open Database and relaxing it with the learned potential PET-OMat"}, "ground_state": {"method": "r²SCAN", "program": "dft", "energy_above_hull_meV_per_atom": 21, "magnetic_order": "none"}, "notes_on_the_results": {"notes": ["The parameters are for atoms at rest. Velocities are for the γ ray of 77.3 keV. The splitting has the sign of eQVzz, for the ground level's tabulated quadrupole moment Q of +547 mb (Stone, IAEA, INDC(NDS)-0833, 2021).", "At Au the isomer shift comes out as +3.93 mm/s.", "By Löwdin's projections in the DFT code, Au's d orbitals hold 9.62 electrons, and dxy + dx²−y² − (dxz + dyz)/2 − dz² is −0.03, with z along the axis of Vzz. These counts move charge from anions to cations, so they compare only between sites with like neighbours, and to about 0.03 electron. A positive imbalance makes Vzz more positive, but uneven p orbitals, which aren't counted, often outweigh it.", "The isomer shift is against a source in Pt, from the density at the nucleus by a straight line that is fitted to the measured shifts of 12 sites. It misses those by nearly a fifth of their range, so the shift isn't given as a value."]}, "run_times": {"this_property": ["r²SCAN single point with electric field gradients (6 atoms, 2,800 k-points): 86 s on 4 vCPUs (Intel Xeon).", "r²SCAN single point with electric field gradients on a coarser k-mesh as a check (6 atoms, 1,280 k-points): 35 s on 4 vCPUs (Intel Xeon).", "r²SCAN single point (6 atoms, 576 k-points): 25 s on 4 vCPUs (AMD EPYC).", "Together these used 9.7 vCPU-minutes."]}}